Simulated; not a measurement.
{"formula": "Ca3Al3N5", "space_group": "P-1", "property": "band gap", "method": {"name": "HSE06, without phonons or spin–orbit coupling, but for the values that name the coupling", "program": "dft", "known_error": "In our tests on 150 semiconductors to which it gave 1 to 4 eV, HSE06 missed the measured gap by 0.3 eV on average, and was up to about 1 eV too narrow in ionic ones."}, "notes": ["HSE06's band edges were sought on its k-mesh, at points where the ground state's bands lie at or near their edges, and where its own levels pointed to a narrower gap. So a place that symmetry doesn't fix is usually taken from those bands, and is only rough.", "Coordinates of k are in the reciprocal axes of the conventional cell."], "structure": {"cell": {"a": 5.626, "b": 6.91, "c": 8.286, "alpha": 108.28, "beta": 104.55, "gamma": 95.87}, "sites": [["Ca", "2i", 0.163, 0.1416, 0.2009], ["Ca", "2i", 0.1664, 0.3619, 0.8833], ["Ca", "2i", 0.3107, 0.9234, 0.6066], ["Al", "2i", 0.2057, 0.4532, 0.571], ["Al", "2i", 0.3746, 0.6231, 0.2898], ["Al", "2i", 0.4062, 0.8143, 0.9693], ["N", "2i", 0.113, 0.563, 0.3859], ["N", "2i", 0.2472, 0.7237, 0.1097], ["N", "2i", 0.2628, 0.022, 0.8978], ["N", "2i", 0.3365, 0.2094, 0.517], ["N", "2i", 0.4646, 0.6037, 0.7852]], "relaxed_in": "r²SCAN", "starting_structure": "a calculated one from the Materials Project"}, "values": {"band_gap_eV": 3.81, "gap_type": "indirect", "valence_top_at": "near k = (0.46, 0.38, −0.58)", "conduction_bottom_at": "Γ", "least_direct_gap_eV": 3.95, "least_direct_gap_at": "Γ", "band_gap_with_spin_orbit_eV": 3.81}, "ground_state": {"method": "r²SCAN", "program": "dft", "energy_above_hull_meV_per_atom": 0, "band_gap_eV": 3.18, "magnetic_order": "none"}, "notes_on_the_results": {"notes": ["Spin–orbit coupling doesn't change the gap in r²SCAN on this structure, and so is taken not to change HSE06's."]}, "run_times": {"this_property": ["HSE06 single point with band energies (22 atoms, 36 k-points, bands at 10 k-points): 33 s on 16 vCPUs (Intel Xeon).", "r²SCAN+SOC single point with band energies (22 atoms, 36 k-points, with a search for the band edges over many further k-points): 17 s on 16 vCPUs (AMD EPYC).", "Together these used 13 vCPU-minutes.", "Of these, the runs added for a study of the band edges with spin–orbit coupling (methods run: r²SCAN+SOC) used 4.5 vCPU-minutes.", "A calculation may also rest on runs that weren't added for it."]}}